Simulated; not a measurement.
{"series": "Permittivity and gap: a (hkl) superlattice of anatase TiO₂ and HfO₂, with 3 and 1 planes of cations in turn, stress-free", "what_changes": "the layers' plane", "about": "These values are gathered from the members' own records, and the series may have further members that aren't given here. A pair of members is compared in the methods that have both. The methods disagree on it if two put it in opposite orders, each by more than any stated margin, and it's otherwise too close to tell if one is within that margin. Signs are counted likewise. A percentage is null where the mean size is within the margin. Agreement between methods doesn't show that they're right.", "quantities": [{"quantity": "1000 over the static permittivity normal to the layers", "methods_and_checks": ["DFT in VASP at 0 K, in small ordered cells, from structures that the learned potential PET-MAD proposed. Each functional has its own relaxations. A ferroelectric cell's permittivity is that of one frozen domain. So a dopant or strain that makes it more polar can lower it here, and yet raise it at room temperature, by bringing the Curie point nearer. No such permittivity has a check against measurements. Of the checks against measurements that bear on such cells, r²SCAN+rVV10 passed 1 and missed 2, as the members' records say. None was of a superlattice."], "members": [{"note": "By formal charges, its ions' shifts give a polarisation in µC/cm² of 3.1 in r²SCAN+rVV10, 3.7 in PBEsol and 0 in the LDA. Its own record lists a doubt.", "r²SCAN+rVV10": 44.6, "PBEsol": 42.4, "LDA": 51.1}, {"r²SCAN+rVV10": 11.8, "PBEsol": 10.7, "LDA": 14.1}]}, {"quantity": "1000 over the mean static permittivity", "methods_and_checks": ["DFT in VASP at 0 K, in small ordered cells, from structures that the learned potential PET-MAD proposed. Each functional has its own relaxations. A ferroelectric cell's permittivity is that of one frozen domain. So a dopant or strain that makes it more polar can lower it here, and yet raise it at room temperature, by bringing the Curie point nearer. No such permittivity has a check against measurements. Of the checks against measurements that bear on such cells, r²SCAN+rVV10 passed 1 and missed 2, as the members' records say. None was of a superlattice."], "members": [{"note": "By formal charges, its ions' shifts give a polarisation in µC/cm² of 3.1 in r²SCAN+rVV10, 3.7 in PBEsol and 0 in the LDA. Its own record lists a doubt.", "r²SCAN+rVV10": 19.8, "PBEsol": 18.9}, {"r²SCAN+rVV10": 17.0, "PBEsol": 15.5, "LDA": 20.0}]}, {"quantity": "the permittivity between fields of ±1 MV/cm normal to the layers", "methods_and_checks": ["DFT in VASP at 0 K, in small ordered cells, from structures that the learned potential PET-MAD proposed. Each functional has its own relaxations. Of the checks against measurements that bear on such cells, r²SCAN+rVV10 passed none and missed 1, as the members' records say. None was of a superlattice."], "members": [{"note": "Its own record lists a doubt.", "r²SCAN+rVV10": 22.5, "PBEsol": 23.7, "LDA": 19.6}, {"r²SCAN+rVV10": 80.3, "PBEsol": 94.0, "LDA": 66.5}]}, {"quantity": "the gap, in eV", "methods_and_checks": ["DFT in VASP at 0 K, in small ordered cells, from structures that the learned potential PET-MAD proposed. Each functional has its own relaxations, but for the hybrids and any G₀W₀, which are on the r²SCAN+rVV10 structures. Of the checks against measurements that bear on such cells, HSE06 passed 1 and missed none, as the members' records say. None was of a superlattice."], "members": [{"note": "Its own record lists a doubt.", "r²SCAN+rVV10": 2.54, "PBEsol": 2.16, "LDA": 2.07, "HSE06": 3.69, "dielectric-dependent hybrid": 3.69}, {"r²SCAN+rVV10": 2.55, "PBEsol": 2.17, "LDA": 2.16, "HSE06": 3.7, "dielectric-dependent hybrid": 3.67}]}]}